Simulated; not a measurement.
{"formula": "TlCoTc2O8", "space_group": "C2/m", "property": "electric field gradients and quadrupole couplings", "method": {"name": "r²SCAN+U (U = 2.3 eV on Co)", "program": "dft", "known_error": "In our tests on 74 crystals, none a known magnet or with a U, 83 quadrupole couplings lay typically 10% from the measured ones, but small ones can be far off, and in four salts with nearly degenerate d orbitals Fe's Mössbauer splittings were mostly 1.6 to 3 times too large."}, "notes": ["The gradients are for atoms at rest. Vzz is the tensor's principal value of largest size. A coupling is the size of eQVzz/h, for the isotope's tabulated quadrupole moment Q (Stone, IAEA, INDC(NDS)-0833, 2021). A site's number counts its element's sites in the structure's order.", "Spin–orbit coupling is left out, which can move the gradients at and beside Tl. In our tests it moved some heavy elements' by next to nothing, and Bi's in Bi₂Se₃ by over half.", "We haven't compared a gradient at Tl with measurement, so the known error doesn't cover it.", "The gradients are those of the magnetic state, whose order, uneven filling of the orbitals or slight distortion can give a site a gradient or an asymmetry that the structure's symmetry forbids. Where it makes a site's atoms differ, the largest is given. An NQR line leaves out the hyperfine field of that order, which would split it.", "The remaining notes are on the crystal's structure and ground state.", "r²SCAN+U can choose the wrong magnetic order, or give one to a crystal that really has none."], "caution": "Some of these results are doubtful; see the notes after them.", "values": {"sites": {"Tl": {"Vzz_1e21_V_per_m2": -10.0, "asymmetry": 0.17}, "Co": {"Vzz_1e21_V_per_m2": -8.89, "asymmetry": 0.16, "Vzz_axis": "at 88° to its shortest bond (to O)", "isotope": "59Co", "quadrupole_coupling_size_MHz": 90.3, "highest_NQR_line_MHz": 19.3}, "Tc": {"Vzz_1e21_V_per_m2": 6.48, "asymmetry": 0.53, "isotope": "99Tc", "quadrupole_coupling_size_MHz": 20.2, "highest_NQR_line_MHz": 3.29}, "O1": {"Vzz_1e21_V_per_m2": 4.76, "asymmetry": 0.21, "isotope": "17O", "quadrupole_coupling_size_MHz": 2.95, "highest_NQR_line_MHz": 0.877}, "O2": {"Vzz_1e21_V_per_m2": 3.09, "asymmetry": 0.93, "isotope": "17O", "quadrupole_coupling_size_MHz": 1.91, "highest_NQR_line_MHz": 0.512}, "O3": {"Vzz_1e21_V_per_m2": 4.82, "asymmetry": 0.23, "isotope": "17O", "quadrupole_coupling_size_MHz": 2.98, "highest_NQR_line_MHz": 0.886}}}, "structure": {"cell": {"a": 8.94, "b": 5.759, "c": 7.934, "beta": 95.75}, "sites": [["Tl", "2a", 0, 0, 0], ["Co", "2c", 0, 0, 0.5], ["Tc", "4i", 0.3737, 0, 0.7124], ["O", "4i", 0.2205, 0, 0.5597], ["O", "4i", 0.3143, 0, 0.9116], ["O", "8j", 0.0187, 0.2509, 0.3128]], "relaxed_in": "r²SCAN+U (U = 2.3 eV on Co)", "starting_structure": "a calculated one from the Alexandria database"}, "ground_state": {"method": "r²SCAN+U", "program": "dft", "energy_above_hull_meV_per_atom": 56, "magnetic_order": "ferromagnetic"}, "notes_on_the_results": {"notes": ["By Löwdin's projections, Co's d orbitals hold 7.25 electrons, and dxy + dx²−y² − (dxz + dyz)/2 − dz² is −0.38, with z along the axis of Vzz. These counts move charge from anions to cations, so they compare only between sites with like neighbours, and to about 0.03 electron. A positive imbalance makes Vzz more positive, but uneven p orbitals, which aren't counted, often outweigh it.", "At Tl, Tc, O1, O2 and O3, a coarser mesh of k-points may change the gradient by up to a quarter, or by 0.04 × 10²¹ V/m² where it is small.", "Where the asymmetry is near 1, Vzz's sign and axis say little.", "The remaining notes are on the crystal's structure and ground state.", "The electrons with a U may settle in several states, and this is the lowest that a search found in this cell.", "The ground state's Fermi level lies about 0.2 eV above a gap of about 1.6 eV, with 1 electron between them for every 12 atoms.", "The crystal comes out as a metal with its U, which suits insulators: a U favours moments, and an order of charges or orbitals that would open a gap can be missed."]}, "run_times": {"this_property": ["r²SCAN+U single point with electric field gradients, 2 runs (12 atoms, spin-polarised): 51 s (480 k-points) and 2.6 min (968 k-points) on 16 vCPUs (Intel Xeon).", "r²SCAN+U single point (12 atoms, 480 k-points, spin-polarised): 78 s on 16 vCPUs (Intel Xeon).", "Together these used 77 vCPU-minutes."]}}